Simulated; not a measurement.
{"formula": "InAlN2", "space_group": "Pna2_1", "property": "point defect", "of": {"defect": "Mn on In's site"}, "method": {"name": "HSE06 supercell at one k-point, with the atoms held where r²SCAN left them after a search in PBEsol, and corrected for its size", "program": "VASP 6.6.1, with our DFT code for the band gap and the permittivities, and pydefect 0.10.1 for the correction", "known_error": "Twelve levels of V to Ni in five semiconductors, none an oxide or halide, lay 0.2 eV too near the valence band on average and up to 0.75."}, "notes": ["Charges from +4 to −2 were calculated, in a supercell of 64 atoms whose images lie 10.3 Å apart. There, at one mean-value k-point, away from Γ, VASP relaxed 37 defect structures with PBEsol, and then, with r²SCAN, the best at each charge that the defect held. A relaxation stops, often at its first step in the second functional, once it is predicted to gain under 4 meV more in the first or 8 meV in the second, and that gain is counted. One that runs out of steps may have up to 50 meV left. The size correction (after Kumagai and Oba) uses a static permittivity of 9.7 to 11.2 by axis.", "Where Mn has a partly filled d or f shell, its levels are less sure, since its structures and spins are r²SCAN's, and a hybrid too can misplace such a shell.", "Only the nearest neighbours are listed, so longer bonds may be left out.", "The remaining notes are on the crystal's structure and ground state.", "The gap in r²SCAN is typically 20 to 30% too narrow, by our tests."], "caution": "Some of these results are doubtful; see the notes after them.", "values": {"host_band_gap_eV": 2.78, "stable_charges": [2, 1, 0, -1], "transition_levels": [{"charges": "+2/+1", "above_valence_band_eV": 0.51, "below_conduction_band_eV": 2.27}, {"charges": "+1/0", "above_valence_band_eV": 0.92, "below_conduction_band_eV": 1.85}, {"charges": "0/-1", "above_valence_band_eV": 1.6, "below_conduction_band_eV": 1.17}]}, "structure": {"cell": {"a": 5.714, "b": 6.646, "c": 5.359}, "sites": [["In", "4a", 0.0908, 0.1235, 0], ["Al", "4a", 0.0761, 0.6256, 0.0028], ["N", "4a", 0.0596, 0.6032, 0.3545], ["N", "4a", 0.1042, 0.147, 0.4061]], "relaxed_in": "r²SCAN", "starting_structure": "a calculated one from the Materials Project"}, "ground_state": {"method": "r²SCAN", "program": "our DFT code", "energy_above_hull_meV_per_atom": 14, "magnetic_order": "none"}, "notes_on_the_results": {"notes": ["VASP then ran HSE06 on five of the defect's structures and on the perfect cell, with the atoms held. Those are the states that were stable in r²SCAN or might become so, and the hybrid hasn't tested any other charge. The valence-band top is the perfect cell's highest level, moved by r²SCAN's step from its k-point to the true top, and the gap of 2.8 eV is HSE06's by our DFT code.", "As the Fermi level rises through the gap, the defect's charge goes from +2 to +1, then 0, then −1. (+2/+1) lies 0.51 eV above the valence-band top and 2.27 eV below the conduction-band bottom. (+1/0) lies 0.92 eV above the valence-band top and 1.85 eV below the conduction-band bottom. (0/−1) lies 1.60 eV above the valence-band top and 1.17 eV below the conduction-band bottom.", "Counting from the valence-band top, the study from r²SCAN's energies, in the same gap, has (+2/+1) at 1.02 eV; (+1/0) at 1.43 eV; (0/−1) at 2.02 eV.", "At a charge of +2, with two unpaired electrons and 83% of the atoms' spin on one Mn, it has 4 N at 1.83 to 1.86 Å, where In had 4 N at 2.15 to 2.18 Å. At a charge of +1, with three unpaired electrons and 89% of the atoms' spin on one Mn, it has 4 N at 1.90 to 1.96 Å, where In had 4 N at 2.15 to 2.18 Å. At a charge of 0, with four unpaired electrons and 95% of the atoms' spin on one Mn, it has 4 N at 1.99 to 2.06 Å, where In had 4 N at 2.15 to 2.18 Å. At a charge of −1, with five unpaired electrons and 97% of the atoms' spin on one Mn, it has 4 N at 2.12 to 2.16 Å, where In had 4 N at 2.15 to 2.18 Å.", "HSE06 often makes so wide a gap too narrow, by a few tenths of an eV or, in the widest, by over 2 eV, so levels may lie further from one edge or both than is given, and one just inside the true gap may be missed."]}, "run_times": {"this_property": ["Our DFT code, r²SCAN single point (16 atoms, 48 k-points): 12 s on 4 vCPUs (Intel Xeon 6975P-C).", "Our DFT code, HSE06 single point with band energies (16 atoms, 54 k-points, bands at 2 k-points): 54 s on 16 vCPUs (AMD EPYC).", "Our DFT code, r²SCAN single point with band energies (16 atoms, 108 k-points, bands at 4 k-points): 10 s on 4 vCPUs (AMD EPYC 9R45).", "Our DFT code, r²SCAN DFPT Γ-point phonons, permittivity and Born charges with their ground state (16 atoms, 72 k-points, further k-points of its own for the field's response): 5 s on one H100 GPU.", "pydefect, finite-size charge corrections, 40 runs: 1 to 3 s each on 4 vCPUs, summing to 78 s.", "Its runs, timed or not, include those on the perfect crystal, and the semilocal search for the defect's structures."]}}